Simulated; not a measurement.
{"material": "amorphous SiO₂/largely crystalline HfO₂ with an oxide layer of 50% Ge and 50% La", "family": "dipole layers between amorphous silica and largely crystalline hafnia", "design": {"dopant": "Ge", "codopant": "La", "share": 50}, "added_cations_1e14_per_cm2": {"Ge": 3.63, "La": 3.63}, "method": "Learned potentials made this structure. NEP89 quenched the two films, and PET-MAD relaxed them, and then, with every mass set to 25 u, melted the middle of the stack at 5000 K, held it at 3200 K for 4.5 ps, cooled it to 1400 K in 9 ps and then to 100 K, and relaxed it. r²SCAN at 500 eV (PAW, Γ point, dipole correction) then relaxed it for up to 12 steps, towards 0.12 eV/Å. Atoms tagged 0 stayed where the potentials put them, and those tagged 2 moved as one body. The undoped stacks' and crystalline oxides' values were calculated beforehand in the DFT code, with the same PAW files. A threshold shift is the vacuum step of a blank, which is the same stack with a layer of HfO₂, less this stack's.", "check_against_measurements": "This method missed its check: for six elements, differences between mean shifts were 0.32 V off, where 0.25 was allowed and predicting no change gives 0.44. That supports a large change's direction, and not its size. The other quantities are unchecked. No measured shift was compared for Ge.", "limits": "There is no silicon channel, gate metal or fixed charge, and the layer was put at the interface by hand. The potentials have no explicit long-range electrostatics. PET-MAD's energies favour large dipoles more than r²SCAN's do, so it probably exaggerates differences between layers. The slab's free faces can set its gap. The melt's height is fixed by an assumed volume for each oxide, which the added thickness mostly repeats.", "note": "This is one small glass. Its step scatters from glass to glass by 0.6 to 1.2 V, depending on the layer, so only the mean of many is a prediction. A state's shares are as the DFT code divides it among the atoms, and another division would give other shares.", "zero_of_the_shifts": "The blank only adds HfO₂ to HfO₂, which should shift nothing, yet its vacuum step lies 0.26 ± 0.05 V from that of the stack with no layer, for an unknown cause. So the zero of these shifts is unsure by about that much, and those from the blank were mostly more negative than the measured ones.", "threshold_shift_of_all_cells_V": {"mean": -0.325, "standard_error": 0.071, "cells": 128, "mean_from_the_stack_with_no_layer": -0.06}, "r2SCAN": {"vacuum_step_hafnia_less_silica_eV": -0.54, "slab_gap_eV": 3.675, "highest_filled_state_shares": {"O": 0.91, "Si": 0.0, "Hf": 0.04, "Ge": 0.0, "La": 0.04}, "lowest_empty_state_shares": {"O": 0.07, "Si": 0.01, "Hf": 0.0, "Ge": 0.0, "La": 0.92}, "threshold_shift_V": -1.301, "largest_force_left_eV_per_angstrom": 0.074, "dopants": {"Ge": {"effective_coordination_number": 3.96, "oxygen_bond_angstrom": 1.747, "share_of_its_oxygens_on_Si": 0.36, "share_of_its_oxygens_on_Hf": 0.43}, "La": {"effective_coordination_number": 5.13, "oxygen_bond_angstrom": 2.395, "share_of_its_oxygens_on_Si": 0.43, "share_of_its_oxygens_on_Hf": 0.52}}, "Si_O_Si_bridges": 42, "oxygens_on_one_Si": 13, "O_O_bonds": 0}, "structure_from_the_learned_potentials": {"cell_angstrom": [10.5, 10.5, 29.0], "elements": "O Si O Si O O Si Si O Si O Si O O O O Si O O O O Si Si O O O Si O O O O O Si O O O O Si O O O O Si O O Si Si Si O O O Si O O Si O O O O O O Si Si O O O O O Si Si Si Si O Hf O O Hf O O O Hf Hf O O O Hf O Hf O Hf O O Hf O O O O Hf O O O O O Hf Hf O O Hf Hf O O Hf Hf O Hf O O Hf O O O O O O O O Hf O Hf O Hf O O O O O O Hf O O O Hf Hf Hf Ge O O O O La La O Ge La O O O Ge La Ge O O O O O O", "tags": "0011100001111100010101111001100101010111011010111111001101100000000000111122222221121211112122221211111121212222222221211112222111221212111121111111111111111111111111", "positions_angstrom": [[10.264, 2.8, 5.299], [2.263, 7.018, 6.843], [2.526, 7.001, 13.903], [9.892, 5.646, 11.547], [4.28, 6.843, 10.375], [3.798, 2.827, 8.088], [10.419, 5.594, 7.339], [8.931, 3.667, 5.808], [3.517, 6.931, 5.84], [5.772, 6.492, 16.805], [5.11, 1.605, 10.049], [3.614, 2.24, 9.578], [5.439, 4.605, 11.723], [5.709, 9.536, 10.844], [2.628, 7.058, 8.424], [5.298, 7.05, 7.664], [6.586, 6.3, 8.256], [7.275, 3.323, 13.779], [7.691, 7.498, 8.321], [9.254, 6.706, 10.502], [1.378, 5.684, 6.66], [9.144, 0.455, 10.301], [6.068, 8.788, 12.312], [9.263, 2.178, 9.689], [8.922, 1.117, 11.891], [4.754, 1.205, 6.147], [3.985, 2.627, 6.484], [7.47, 0.699, 9.995], [1.324, 2.267, 12.092], [5.816, 10.239, 8.117], [1.142, 0.468, 5.929], [4.033, 8.865, 16.102], [9.658, 3.0, 8.369], [2.284, 4.726, 12.677], [2.437, 2.69, 5.935], [0.393, 4.478, 10.986], [10.167, 6.987, 8.115], [5.523, 6.052, 11.038], [2.971, 3.43, 10.478], [4.784, 9.111, 13.275], [7.506, 3.908, 5.021], [2.553, 9.027, 10.24], [5.986, 0.157, 9.706], [3.308, 9.922, 7.239], [7.444, 9.104, 13.064], [5.055, 7.336, 6.077], [1.613, 10.275, 9.788], [9.086, 7.704, 9.17], [6.485, 5.661, 9.739], [0.367, 0.172, 13.66], [9.08, 9.277, 9.647], [1.803, 6.29, 12.696], [1.452, 8.335, 6.335], [1.031, 9.946, 8.336], [2.84, 7.443, 9.994], [2.634, 1.003, 9.678], [5.306, 8.948, 5.853], [1.895, 6.786, 11.134], [6.178, 7.171, 12.006], [5.923, 6.235, 5.211], [10.247, 4.506, 8.521], [1.723, 9.815, 6.914], [6.281, 4.722, 5.782], [6.855, 5.044, 7.272], [4.933, 3.802, 5.854], [8.547, 2.899, 7.19], [9.44, 5.187, 6.117], [0.447, 2.175, 7.784], [0.943, 2.064, 6.214], [4.836, 10.209, 6.812], [1.75, 3.716, 11.535], [8.715, 4.042, 13.858], [1.813, 2.494, 18.493], [4.093, 9.094, 18.453], [0.602, 6.261, 23.915], [0.597, 8.702, 23.977], [9.352, 2.314, 23.554], [2.348, 6.31, 21.957], [4.097, 6.26, 23.914], [2.349, 1.062, 21.973], [2.348, 7.556, 23.546], [3.568, 3.679, 18.341], [6.001, 2.714, 18.273], [9.348, 9.035, 22.164], [9.174, 5.437, 17.974], [5.851, 2.314, 23.554], [4.12, 10.328, 20.286], [5.787, 1.297, 19.809], [0.509, 6.808, 16.212], [2.261, 6.499, 19.695], [5.845, 6.314, 21.956], [0.55, 0.218, 20.266], [0.601, 4.897, 22.438], [2.349, 3.78, 22.157], [7.6, 8.703, 23.979], [0.599, 3.459, 23.973], [7.525, 10.328, 20.308], [9.349, 7.558, 23.547], [2.538, 10.348, 18.248], [0.42, 7.638, 19.527], [4.143, 7.652, 19.912], [4.014, 2.337, 19.875], [0.664, 0.9, 16.285], [9.453, 6.341, 19.858], [4.099, 10.149, 22.455], [9.697, 2.87, 19.111], [9.352, 6.31, 21.96], [10.495, 2.476, 17.282], [7.6, 10.15, 22.457], [5.85, 3.785, 22.16], [7.6, 1.017, 23.932], [2.35, 2.312, 23.555], [0.599, 10.149, 22.455], [9.353, 3.78, 22.155], [7.602, 4.897, 22.436], [0.602, 1.015, 23.931], [4.097, 8.701, 23.975], [9.163, 1.148, 19.972], [4.1, 1.015, 23.93], [5.896, 0.391, 15.261], [4.257, 5.102, 20.148], [6.217, 5.342, 17.952], [1.412, 8.977, 15.533], [5.85, 9.039, 22.167], [7.603, 3.459, 23.969], [5.85, 1.066, 21.973], [5.848, 7.557, 23.546], [9.065, 0.153, 18.257], [7.517, 9.206, 18.41], [0.631, 4.011, 16.313], [4.099, 4.896, 22.438], [2.348, 9.035, 22.164], [7.603, 5.124, 20.256], [9.35, 1.061, 21.974], [5.798, 7.765, 17.928], [7.597, 6.262, 23.91], [4.024, 3.181, 16.548], [2.402, 1.054, 19.813], [0.599, 5.244, 20.375], [2.526, 7.788, 17.952], [4.098, 3.458, 23.971], [7.737, 3.73, 18.625], [2.634, 7.27, 15.914], [5.823, 6.425, 19.796], [10.375, 1.579, 12.784], [7.504, 2.376, 20.172], [4.272, 6.17, 16.322], [9.876, 2.907, 13.854], [7.757, 7.64, 19.657], [0.427, 9.172, 17.727], [6.011, 2.539, 15.868], [0.136, 6.377, 12.817], [10.09, 5.372, 16.447], [6.993, 3.054, 11.407], [6.761, 6.747, 15.594], [9.012, 5.215, 14.968], [3.149, 0.568, 14.543], [4.542, 9.957, 14.806], [8.462, 7.862, 14.695], [1.531, 0.106, 14.978], [0.305, 0.214, 10.631], [8.462, 2.948, 16.862], [2.357, 5.225, 18.263], [8.602, 8.557, 16.86], [5.811, 10.36, 18.292], [8.683, 4.787, 12.308]]}, "structure_after_r2SCAN": {"cell_angstrom": [10.5, 10.5, 29.0], "elements": "O Si O Si O O Si Si O Si O Si O O O O Si O O O O Si Si O O O Si O O O O O Si O O O O Si O O O O Si O O Si Si Si O O O Si O O Si O O O O O O Si Si O O O O O Si Si Si Si O Hf O O Hf O O O Hf Hf O O O Hf O Hf O Hf O O Hf O O O O Hf O O O O O Hf Hf O O Hf Hf O O Hf Hf O Hf O O Hf O O O O O O O O Hf O Hf O Hf O O O O O O Hf O O O Hf Hf Hf Ge O O O O La La O Ge La O O O Ge La Ge O O O O O O", "tags": "0011100001111100010101111001100101010111011010111111001101100000000000111122222221121211112122221211111121212222222221211112222111221212111121111111111111111111111111", "positions_angstrom": [[10.264, 2.8, 5.299], [2.263, 7.018, 6.843], [2.52, 7.04, 13.758], [9.874, 5.594, 11.484], [4.261, 6.834, 10.394], [3.798, 2.827, 8.088], [10.419, 5.594, 7.339], [8.931, 3.667, 5.808], [3.517, 6.931, 5.84], [5.773, 6.497, 16.532], [5.088, 1.578, 10.036], [3.598, 2.225, 9.574], [5.384, 4.564, 11.67], [5.696, 9.477, 10.758], [2.628, 7.058, 8.424], [5.298, 7.05, 7.664], [6.586, 6.3, 8.256], [7.23, 3.278, 13.636], [7.691, 7.498, 8.321], [9.233, 6.676, 10.466], [1.378, 5.684, 6.66], [9.117, 0.439, 10.278], [6.082, 8.729, 12.212], [9.247, 2.164, 9.665], [8.873, 1.085, 11.843], [4.754, 1.205, 6.147], [3.985, 2.627, 6.484], [7.452, 0.685, 9.946], [1.318, 2.23, 12.062], [5.816, 10.239, 8.117], [1.142, 0.468, 5.929], [3.991, 8.829, 15.923], [9.658, 3.0, 8.369], [2.251, 4.707, 12.654], [2.437, 2.69, 5.935], [0.385, 4.432, 10.941], [10.167, 6.987, 8.115], [5.508, 6.015, 11.017], [2.959, 3.416, 10.461], [4.759, 8.981, 13.124], [7.506, 3.908, 5.021], [2.523, 9.011, 10.253], [5.97, 0.142, 9.691], [3.308, 9.922, 7.239], [7.458, 9.127, 12.904], [5.055, 7.336, 6.077], [1.602, 10.267, 9.794], [9.085, 7.701, 9.167], [6.457, 5.623, 9.71], [0.313, 0.08, 13.503], [9.078, 9.268, 9.64], [1.769, 6.269, 12.62], [1.452, 8.335, 6.335], [1.031, 9.946, 8.336], [2.829, 7.432, 9.992], [2.627, 0.984, 9.658], [5.306, 8.948, 5.853], [1.835, 6.728, 11.046], [6.249, 7.119, 11.925], [5.923, 6.235, 5.211], [10.247, 4.506, 8.521], [1.723, 9.815, 6.914], [6.281, 4.722, 5.782], [6.855, 5.044, 7.272], [4.933, 3.802, 5.854], [8.547, 2.899, 7.19], [9.44, 5.187, 6.117], [0.447, 2.175, 7.784], [0.943, 2.064, 6.214], [4.836, 10.209, 6.812], [1.734, 3.683, 11.519], [8.672, 3.988, 13.738], [1.731, 2.49, 18.249], [4.056, 9.076, 18.201], [0.543, 6.189, 23.619], [0.538, 8.631, 23.681], [9.293, 2.243, 23.258], [2.289, 6.238, 21.66], [4.038, 6.188, 23.617], [2.29, 0.991, 21.676], [2.289, 7.484, 23.249], [3.504, 3.645, 18.069], [5.892, 2.738, 18.026], [9.289, 8.963, 21.867], [9.122, 5.391, 17.729], [5.792, 2.243, 23.258], [4.066, 10.28, 20.003], [5.713, 1.27, 19.528], [0.455, 6.771, 15.988], [2.213, 6.446, 19.422], [5.786, 6.242, 21.66], [0.485, 0.161, 19.932], [0.542, 4.825, 22.142], [2.29, 3.709, 21.861], [7.541, 8.631, 23.682], [0.54, 3.387, 23.677], [7.476, 10.274, 20.02], [9.29, 7.487, 23.251], [2.533, 10.363, 17.945], [0.367, 7.592, 19.295], [4.121, 7.602, 19.646], [3.942, 2.293, 19.609], [0.634, 0.873, 16.064], [9.406, 6.298, 19.591], [4.04, 10.077, 22.158], [9.626, 2.845, 18.844], [9.293, 6.239, 21.664], [10.424, 2.443, 17.023], [7.541, 10.079, 22.161], [5.792, 3.713, 21.863], [7.541, 0.945, 23.635], [2.291, 2.24, 23.259], [0.54, 10.077, 22.159], [9.294, 3.709, 21.859], [7.544, 4.825, 22.14], [0.544, 0.944, 23.635], [4.038, 8.629, 23.679], [9.095, 1.12, 19.686], [4.041, 0.943, 23.634], [5.826, 0.37, 14.962], [4.198, 5.048, 19.839], [6.224, 5.335, 17.658], [1.377, 8.923, 15.38], [5.791, 8.967, 21.871], [7.544, 3.388, 23.673], [5.791, 0.995, 21.676], [5.789, 7.485, 23.249], [8.981, 0.17, 17.954], [7.465, 9.172, 18.15], [0.587, 3.968, 16.066], [4.04, 4.825, 22.142], [2.289, 8.964, 21.868], [7.549, 5.072, 19.98], [9.291, 0.99, 21.678], [5.78, 7.754, 17.67], [7.538, 6.19, 23.613], [3.915, 3.134, 16.277], [2.337, 1.03, 19.52], [0.556, 5.18, 20.074], [2.456, 7.796, 17.766], [4.04, 3.386, 23.675], [7.673, 3.7, 18.356], [2.576, 7.197, 15.78], [5.778, 6.378, 19.513], [10.346, 1.536, 12.7], [7.432, 2.325, 19.883], [4.264, 6.16, 16.096], [9.835, 2.862, 13.76], [7.715, 7.597, 19.394], [0.383, 9.181, 17.552], [5.924, 2.49, 15.642], [0.102, 6.343, 12.752], [10.058, 5.332, 16.233], [6.947, 3.017, 11.305], [6.739, 6.794, 15.316], [8.95, 5.195, 14.794], [3.1, 0.474, 14.28], [4.485, 9.88, 14.604], [8.533, 7.845, 14.484], [1.504, 0.036, 14.798], [0.285, 0.224, 10.609], [8.387, 2.935, 16.589], [2.328, 5.236, 17.925], [8.608, 8.515, 16.65], [5.769, 10.353, 18.002], [8.656, 4.726, 12.195]]}, "run_times": ["melt and quench of 2 cells with the learned potential PET-MAD, 64 runs (166 atoms): 2,904 to 7,029 s each on 4 vCPUs (AMD EPYC, Intel Xeon).", "r²SCAN relaxation, 128 runs (166 atoms): 100 to 1,535 s each on 16 vCPUs (AMD EPYC, Intel Xeon).", "HSE06 single point, 4 runs (166 atoms): 404 to 807 s each on 16 vCPUs (AMD EPYC, Intel Xeon)."]}